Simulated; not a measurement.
{"formula": "SrBi2OsO8", "space_group": "Cmmm", "property": "refractive index and optical absorption", "method": {"name": "r²SCAN with spin–orbit coupling, by independent particles, with the shift that would give HSE06's gap without the coupling, and without excitons, local fields or phonons", "program": "dft"}, "notes": ["Each transition is smeared by 0.1 eV, which limits how well an onset is placed.", "The onsets share the error of HSE06's gap. In our tests on 13 compounds of Ru, Rh or Os without moments, to which it gave under 2.3 eV, HSE06's gap was always wider than the measured one, by 0.35 eV on average."], "caution": "Some of these results are doubtful; see the notes after them.", "structure": {"cell": {"a": 7.202, "b": 7.597, "c": 6.891}, "sites": [["Sr", "2a", 0, 0, 0], ["Bi", "4l", 0, 0.5, 0.2464], ["Os", "2d", 0, 0, 0.5], ["O", "4i", 0, 0.3248, 0], ["O", "4j", 0, 0.2379, 0.5], ["O", "8o", 0.1815, 0, 0.3031]], "relaxed_in": "r²SCAN", "starting_structure": "a calculated one from the Alexandria database"}, "values": {"refractive_index_at_long_wavelengths": 3.68, "electronic_permittivity": 14.2, "refractive_index_at_589_nm": 2.01, "refractive_index_at_589_nm_by_polarisation": {"along a": 0.94, "along b": 2.31, "along c": 2.78}, "birefringence_at_long_wavelengths": 1.727, "birefringence_at_589_nm": 1.841, "abbe_number": null, "onset_of_direct_absorption_at_1_per_μm_eV": 0.72, "onset_above_band_gap_eV": 0.23, "onset_of_direct_absorption_at_10_per_μm_eV": 0.81, "direct_absorption_at_589_nm_per_μm": 24, "efficiency_of_an_ideal_solar_cell_0.5_μm_thick_by_direct_absorption_percent": 12.7}, "ground_state": {"method": "r²SCAN", "program": "dft", "energy_above_hull_meV_per_atom": 83, "magnetic_order": "none"}, "notes_on_the_results": {"notes": ["The shift to HSE06's gap, of 0.39 eV, is probably set by d or f levels. It would then be false for the other transitions, and this spectrum far from the real one.", "Every transition is moved up by 0.39 eV, which without the coupling would make the least direct gap 0.75 eV, as in HSE06. The coupling narrows r²SCAN's least direct gap by 0.03 eV, to 0.33 eV, which the shift makes 0.72 eV. It widens r²SCAN's band gap by 0.01 eV, and the same change turns the 0.48 eV in HSE06 into 0.49 eV.", "Some polarisation reaches 1 per μm at 0.72 eV, and at 0.87 eV all of them do, a spread of 0.15 eV. By axis, it is first reached at 0.72 eV along a, 0.87 eV along b and 0.80 eV along c.", "Up to 8 eV, the mean ε₂, smoothed by 0.1 eV, has 5 peaks, of which the lowest in energy and the most prominent are 15 at 0.9 eV, 7.9 at 3.2 eV, 4.6 at 6.0 eV and 4.2 at 7.4 eV.", "Light of 589 nm lies above the direct gap, so the index there is the real part of a complex one, which we haven't tested and which can change fast with the wavelength. The mean index rises by 0.5916 from 656 to 486 nm, for an Abbe number of 1.7, which doesn't count, since the crystal absorbs at or near those wavelengths.", "The mean indices, the absorption, its onsets and the efficiency are from n and k averaged over the three principal polarisations, whose permittivities are the eigenvalues of the complex tensor. The electronic permittivity is the mean of those eigenvalues in the static limit, and so needn't be the mean index squared. At 589 nm the three polarisations have indices of 0.94, 2.31 and 2.78, and coefficients 4πk/λ of 31, 34 and 6.7 per μm. Where the polarisations differ much, a real film or powder can be far from their mean, depending on its grains' size and orientation. Strong transitions at lower photon energies push at least one polarisation's ε₁ near or below zero there. Local fields and those transitions' lifetimes would move and weaken that resonance, so the values at this wavelength are only rough.", "Sunlight (AM1.5G) offers 66.8 mA/cm² above the band gap of 0.49 eV, of which a film 500 nm thick on a mirror, with no reflection at its front, absorbs 59.6 by direct transitions. With only the radiative loss of a perfect absorber with that gap, a film's efficiency would be 12.7%. That is as uncertain as the absorption near the edge.", "Without the coupling, by the same functional and shift, absorption would reach 1 per μm at 0.75 eV, which is 0.27 eV above its band gap of 0.48 eV; the spread between polarisations would be 0.66 eV; at 589 nm the absorption would be 23 per μm and the index 1.93; a film's efficiency would be 11.7%.", "The shift exceeds the unshifted direct gap with the coupling, so the strength of the absorption near the edge is uncertain.", "The remaining notes are on the crystal's structure and ground state.", "In r²SCAN, a gap as narrow as this crystal's is often half the real one, or less."], "on_the_method": {"known_error": "In our test on pyrite, in which so large a shift was set by d levels, this method put the edge of absorption over 1 eV too high."}}, "run_times": {"this_property": ["r²SCAN single point, 2 runs (12 atoms): 7 s (60 k-points) and 11 s (200 k-points) on 4 vCPUs (Intel Xeon).", "HSE06 single point with band energies, 2 runs (12 atoms, 108 k-points): 30 s (bands at 5 k-points) and 48 s (bands at 3 k-points) on 16 vCPUs (Intel Xeon).", "HSE06 single point (12 atoms, 108 k-points): 16 s on 16 vCPUs (Intel Xeon).", "r²SCAN+SOC single point with band energies (12 atoms, 96 k-points, with a search for the band edges over many further k-points): 16 s on 16 vCPUs (Intel Xeon).", "r²SCAN+SOC ground state and band symmetries (12 atoms, 144 k-points): 62 s on 16 vCPUs (Intel Xeon).", "r²SCAN+SOC single point with independent-particle optics (12 atoms, 245 k-points, 6,615-point k-mesh for the optics, 204 bands): 15 min on 16 vCPUs (Intel Xeon).", "r²SCAN single point with independent-particle optics (12 atoms, 245 k-points, 6,615-point k-mesh for the optics, 102 bands): 2.2 min on 16 vCPUs (Intel Xeon).", "r²SCAN single point with independent-particle optics (12 atoms, 192 k-points, 48-point k-mesh for the optics, 102 bands, k·p interpolation between the k-points): 61 s on 4 vCPUs (Intel Xeon).", "Together these used 5.4 vCPU-hours."]}}